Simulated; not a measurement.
{"formula": "BaCuSnAs2", "space_group": "C2/m", "property": "Bader charges", "method": {"name": "r²SCAN+rVV10, with Bader's analysis of the density", "program": "our DFT code", "known_error": "In our tests on over 100 crystals, our DFT code's and VASP's mean charges of an element differed by 0.01 e in the median, and by about 0.3 e at most, in perchlorates, where our DFT code's match a calculation with all the electrons."}, "notes": ["Sites are numbered by element in the order of the structure's list, and are given only where an element's atoms differ by 0.05 e or more.", "A Bader charge is not an oxidation state: in a salt it's usually smaller, and in an alloy it also counts how the atoms share the space.", "Our own script averages the atoms' charges, and gives any maximum of the density on a bond between two like atoms of a non-metal or metalloid to those atoms.", "Electrons between the atoms, as in an electride, count as an atom's unless the density has a maximum there.", "The values leave out spin–orbit coupling."], "values": {"mean_charges_e": {"Ba": 1.32, "Cu": 0.15, "Sn": 0.33, "As": -0.9}, "charges_of_unlike_sites_e": {"As1": -0.96, "As2": -0.84}, "mean_basin_volumes_Å3": {"Ba": 27.1, "Cu": 14.6, "Sn": 26.8, "As": 28.2}}, "structure": {"cell": {"a": 13.235, "b": 4.136, "c": 9.493, "beta": 105.97}, "sites": [["Ba", "4i", 0.1146, 0, 0.2346], ["Cu", "4i", 0.1979, 0, 0.9068], ["Sn", "4i", 0.4264, 0, 0.3431], ["As", "4i", 0.1915, 0, 0.6249], ["As", "4i", 0.3843, 0, 0.0375]], "relaxed_in": "r²SCAN+rVV10", "starting_structure": "a calculated one from the Alexandria database"}, "ground_state": {"method": "r²SCAN+rVV10", "program": "our DFT code", "energy_above_hull_meV_per_atom": 75, "magnetic_order": "none"}, "run_times": {"this_property": ["Our DFT code, r²SCAN+rVV10 single point with Bader charges (10 atoms, 400 k-points): 47 s on 16 vCPUs (Intel Xeon)."]}}